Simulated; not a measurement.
{"formula": "CuInS2", "space_group": "I-42d", "property": "relaxed structure and ground state", "method": {"name": "LAK", "program": "VASP 6.6.1", "in_general": "The crystal is relaxed with density functional theory in VASP, a plane-wave PAW code, using LAK, a meta-GGA functional, with spin. DFT starts from a learned potential's guess (PET-MAD or PET-OMat) where that lies near the starting structure, and from the starting structure too where the guess goes far. A few collinear magnetic orders are tried wherever a moment survives, and the relaxation keeps the starting symmetry unless such an order lowers it. All this is at 0 K, for perfectly ordered crystals, without zero-point energy, spin–orbit coupling, a Hubbard U or long-range dispersion forces. VASP gives the energies, forces and stresses, and our own optimiser moves the atoms and the cell, with the stress corrected for the finite cutoff."}, "values": {"volume_Å3_per_atom": 22.32, "density_g_per_cm3": 4.51, "formation_energy_eV_per_atom": -0.736, "band_gap_eV": 0.48, "least_direct_gap_eV": 0.48, "magnetic_order": "none"}, "structure": {"cell": {"a": 5.614, "c": 11.332}, "sites": [["Cu", "4a", 0, 0, 0], ["In", "4b", 0, 0, 0.5], ["S", "8d", 0.2272, 0.25, 0.125]], "relaxed_in": "LAK", "starting_structure": "a measured one from the Crystallography Open Database", "before_relaxation": {"space_group": "I-42d", "cell": {"a": 5.523, "c": 11.12}, "sites": [["Cu", "4a", 0, 0, 0], ["In", "4b", 0, 0, 0.5], ["S", "8d", 0.214, 0.25, 0.125]]}}, "measured": ["Measured at an unlisted temperature: a = 5.523 Å and c = 11.120 Å (Brandt et al., Solid State Communications, 1973; COD 9009929). The relaxed volume is 5.3% larger. In the measured cell, the relaxed fractional coordinates put every atom within 0.08 Å of its measured place."], "notes_on_the_results": {"notes": ["Relaxed CuInS₂: space group I-42d, 8 atoms in the primitive cell, 22.32 Å³ per atom, 4.51 g/cm³", "Neighbours: Cu has 4 S at 2.37 Å [CuS₄ tetrahedron]. In has 4 S at 2.51 Å [InS₄ tetrahedron]. S has 2 Cu at 2.37 Å and 2 In at 2.51 Å. The shortest Cu–In distance is 3.97 Å, Cu–Cu 3.99 Å and In–In 3.99 Å.", "Formation energy: −0.736 eV per atom, from fcc Cu (space group Fm-3m), tetragonal In (space group I4/mmm) and orthorhombic S₈ (space group Fddd).", "Magnetism: no moments survive from a start with parallel spins.", "Band gap (LAK): 0.48 eV, direct, at Γ."]}, "run_times": {"this_calculation": ["VASP, LAK single point, 3 runs (8 atoms): from 86 s (32 k-points, spin-polarised, light settings) to 3.0 min (128 k-points) on 4 vCPUs (Intel Xeon), summing to 6.5 min.", "The learned potential PET-OMat, finite-difference Hessian to precondition DFT's relaxation (8 atoms): 11 s on 4 vCPUs (AMD EPYC).", "VASP, LAK relaxation (8 atoms, 75 k-points, 4 steps): 6.4 min on 4 vCPUs (Intel Xeon).", "VASP, LAK single point with band energies (8 atoms, 147 k-points, bands at 73 k-points): 5.8 min on 4 vCPUs (Intel Xeon).", "Together these used 75 vCPU-minutes."]}}